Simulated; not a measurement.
{"formula": "K3Ca2MoO6", "space_group": "C2/m", "property": "effective masses", "method": {"name": "r²SCAN+U without spin–orbit coupling or phonons, as the bare bands' conductivity masses, averaged over each edge's carriers at 300 K", "program": "The DFT code and BoltzTraP2 26.3.1"}, "notes": ["A carrier's mass is the harmonic mean over directions.", "The distance to the next band is the least at one k-point, among the states within 0.1 eV of the edge.", "The moments are held in their order, which a real crystal may have lost at 300 K. Another order, even of nearly the same energy, can halve or double a heavy mass.", "Values are capped at 50 mₑ. A heavier mass is only rough, and the interpolation's noise can make it far too light.", "These masses can depend strongly on the U, and with the same U two codes differed by a quarter in one of our tests. Real carriers in such a crystal may hop as small polarons, which are left out.", "The remaining notes are on the crystal's structure and ground state.", "The gap in r²SCAN+U may be too narrow, but a U on Mo or W can also open a gap in a crystal that is really a metal.", "r²SCAN+U can choose the wrong magnetic order, or give one to a crystal that really has none.", "A U can give moments to a compound with one d electron that really has none, as it does the metal SrVO₃, and VO₂, whose ions really pair."], "caution": "Some of these results are doubtful; see the notes after them.", "values": {"electron_mass_mₑ": 8.5, "electron_masses_by_direction_mₑ": {"along a": 3.5, "along b": 25, "normal to the ab plane": 45}, "electron_density_of_states_mass_mₑ": 9.4, "effective_density_of_conduction_states_at_300_K_per_cm3": 7.2e+20, "distance_to_the_next_conduction_band_of_its_spin_eV": 0.01, "hole_mass_mₑ": 46, "hole_masses_by_direction_mₑ": {"along b": 28, "at 9° from the normal to the bc plane": 41, "at 9° from c": "over 50"}, "hole_density_of_states_mass_mₑ": 21, "effective_density_of_valence_states_at_300_K_per_cm3": 2.5e+21, "distance_to_the_next_valence_band_of_its_spin_eV": 1.61}, "structure": {"cell": {"a": 5.783, "b": 10.116, "c": 6.369, "beta": 107.67}, "sites": [["K", "2a", 0, 0, 0], ["K", "4g", 0, 0.3301, 0], ["Ca", "4h", 0, 0.1698, 0.5], ["Mo", "2d", 0, 0.5, 0.5], ["O", "4i", 0.2813, 0, 0.6786], ["O", "8j", 0.2108, 0.3526, 0.6869]], "relaxed_in": "r²SCAN+U (U = 2.7 eV on Mo)", "starting_structure": "a calculated one from the Alexandria database"}, "ground_state": {"method": "r²SCAN+U", "program": "dft", "energy_above_hull_meV_per_atom": 32, "magnetic_order": "antiferromagnetic"}, "notes_on_the_results": {"notes": ["Holes: 27.6 mₑ along b, 40.8 at 9° from the normal to the bc plane and 220 at 9° from c, with a harmonic mean of 45.9. Their density-of-states mass, with all bands and valleys, is 21.4 mₑ. At the edge's own wavevector, the next band of its spin lies 1.76 eV lower. Among the states within 0.1 eV of the edge, that vertical distance falls to about 1.61 eV.", "The magnetic cell is twice as large as the crystal's primitive cell. That folds the bands, so the next band can be the same one, brought from another wavevector.", "The remaining notes are on the crystal's structure and ground state.", "The lowest calculated mixture of competing phases rests on the fitted energy of Mo, with which that metal's compounds are usually off by 0.1 eV for each of its atoms, and seldom by over 0.3. Alloys and other metal-rich compounds of Mo are left out in r²SCAN+U, and one of them might lower the mixture."], "on_the_method": {"known_error": "We have no test on magnets or on bands as narrow as its electrons' and holes', whose masses depend strongly on the functional and the U, and whose real carriers often hop as small polarons."}}, "run_times": {"this_property": ["r²SCAN+U single point with band energies, 5 runs (24 atoms, 120 k-points, spin-polarised): from 28 s (bands at 1 k-point) to 3.8 min (bands at 320 k-points) on 16 vCPUs, summing to 6.9 min.", "BoltzTraP2, band interpolation and Boltzmann transport (24 atoms, 6 bands, 269 irreducible k-points): 3 s on 4 vCPUs (AMD EPYC).", "Together these used 1.8 vCPU-hours."]}}